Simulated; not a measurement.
{"material": "amorphous Ga₆₄In₃₆ oxide", "family": "amorphous oxide semiconductors", "design": {"base": "In", "second": "Ga", "second_percent": 64, "third": null, "third_percent": 0, "fourth": null, "fourth_percent": 0}, "nominal_atomic_percent": {"Ga": 25.6, "In": 14.4, "O": 60.0}, "method": "One cell of this glass, which learned potentials quenched from the melt and DFT then relaxed. One cell's values scatter about the glass's. Springs kept the hot anions from pairing. So fast a quench leaves more disorder than a real glass has, and the composition may really crystallise or unmix. VASP then calculated the cells in r²SCAN+rVV10 at one k-point, without spin. A cell counts as relaxed if no force is over 0.15 eV/Å. A learned potential proposes how the ions follow a strain or a field, and directions in which it slides are pinned. That can leave one cell's modulus a fifth too high. The moduli are Voigt's averages, an upper bound. Neighbours are counted within 1.32 times the cation's usual distance to its three nearest anions, and their means are over the cations. The mean bond length averages each kind of bond's median. The formation energy is from the elements' crystals and molecules, whose runs had their own cutoff and k-meshes, with no correction. The electrons' responses are plain r²SCAN's. ε∞ is from our DFT code, by perturbation theory on a 3×3×3 mesh, with the cells as VASP had relaxed them. The ions' part of κ is VASP's, with Born charges from a finite field at one k-point. The spectrum is VASP's, of independent electrons on a 3×3×3 mesh, with the empty bands raised by HSE06's shift. Tauc's line is fitted where α is 30,000 to 200,000 per cm, and no gap is given where it ends well below the cells' lowest transitions. The index is at 633 nm, from our DFT code's ε∞, with that spectrum's dispersion.", "check_against_measurements": {"summary": "Against measurements on dense films and bulk glasses of oxides and oxynitrides, this method's mean error, and its root-mean-square error in a change, were: density 1% low and 5% (45 cases); Young's modulus 18% low and 21% (29 cases); index 1% high and 3% (34 cases); dielectric constant κ 3% low and 37% (76 cases); Tauc gap 13% low and 23% (31 cases, and 1 with no value). Over amorphous materials of all sorts, they were 1% high and 2% for 50 bond lengths, and 1% high and 13% for 53 coordination numbers. No formation energy or thermal conductivity was compared. Those cases had ε∞ from VASP's finite field at one k-point, so the index and κ with our DFT code's ε∞ haven't been compared with measurements.", "properties": {"density": {"bar": "met", "least_change_taken_as_resolved": "12%"}, "Young's modulus": {"bar": "missed, with an error in a change of 21% (23% among films), against a bar of 11% and 64% for predicting no change", "least_change_taken_as_resolved": "26%"}, "refractive index": {"bar": "missed, with an error in a change of 4.1% among films, against a bar of 3.5% and 19% for predicting no change", "least_change_taken_as_resolved": "7%"}, "dielectric constant κ": {"bar": "missed, with an error in a change of 37% (45% among films), against a bar of 15% and 90% for predicting no change", "least_change_taken_as_resolved": "57%"}, "mean bond length": {"bar": "missed, with an error in a change of 2.7% among films, against a bar of 2% and 22% for predicting no change", "least_change_taken_as_resolved": "4%"}, "mean coordination number": {"bar": "missed, with an error in a change of 13% (15% among films), against a bar of 10% and 69% for predicting no change", "least_change_taken_as_resolved": "17%"}}}, "atoms_in_the_cell": {"Ga": 26, "In": 14, "O": 60}, "density_g_per_cm3": 5.976, "youngs_modulus_gpa": 134.174, "mean_coordination": 4.95, "mean_bond_length_angstrom": 2.003, "formation_energy_ev_per_atom": -1.965, "static_dielectric_constant": 12.781, "refractive_index": 2.017, "bulk_modulus_gpa": 121.303, "shear_modulus_gpa": 50.991, "electronic_dielectric_constant": 3.919, "hse06_gap_between_levels_at_gamma_ev": 2.992, "failures": [], "structure_from_the_learned_potential": {"cubic_cell_side_angstrom": 10.701, "positions_angstrom": {"Ga": [[10.084, 5.041, 2.299], [8.308, 7.124, 9.198], [8.177, 9.386, 6.852], [3.623, 8.988, 1.898], [2.722, 3.439, 9.436], [2.579, 0.181, 4.084], [5.152, 0.255, 7.357], [10.101, 9.758, 9.318], [2.109, 7.664, 9.862], [2.279, 3.787, 6.172], [1.833, 2.774, 2.157], [4.078, 5.689, 4.352], [6.599, 6.958, 6.517], [6.964, 1.244, 2.176], [10.477, 10.395, 4.942], [0.102, 5.006, 9.669], [8.204, 4.142, 7.112], [1.305, 6.187, 4.395], [5.089, 9.223, 10.017], [0.016, 2.921, 4.764], [2.753, 5.72, 1.252], [7.105, 4.494, 3.504], [8.155, 9.132, 1.093], [10.012, 1.16, 2.033], [0.086, 7.322, 7.292], [7.227, 0.796, 9.905]], "In": [[2.323, 0.7, 7.259], [7.719, 1.54, 5.512], [4.987, 3.774, 7.389], [2.052, 0.346, 10.455], [0.545, 8.671, 1.944], [5.277, 6.162, 9.57], [3.592, 7.754, 7.018], [6.15, 6.832, 1.881], [9.094, 7.304, 4.163], [4.678, 2.199, 4.312], [6.003, 9.427, 4.449], [10.26, 2.069, 8.112], [5.094, 3.522, 0.812], [8.078, 3.885, 10.663]], "O": [[7.311, 5.644, 9.648], [0.974, 9.118, 10.4], [2.907, 4.302, 7.749], [7.974, 7.789, 2.329], [1.154, 2.281, 6.422], [1.55, 10.374, 5.509], [3.685, 9.854, 7.489], [5.272, 2.03, 2.221], [9.757, 10.131, 1.398], [9.221, 0.165, 6.189], [10.386, 1.262, 3.895], [0.968, 4.499, 5.15], [2.494, 7.65, 1.207], [1.744, 7.563, 7.999], [3.977, 4.026, 5.273], [3.949, 7.831, 9.307], [6.844, 4.612, 1.632], [7.273, 8.048, 7.943], [0.271, 3.531, 2.838], [2.582, 2.03, 3.676], [9.083, 3.698, 8.708], [7.259, 0.308, 3.736], [6.649, 2.451, 10.363], [9.294, 2.96, 6.017], [6.228, 7.97, 0.034], [2.862, 6.729, 5.28], [7.012, 10.575, 0.846], [8.875, 0.564, 9.145], [0.263, 6.623, 2.804], [3.065, 1.618, 9.191], [2.702, 5.426, 3.081], [9.834, 8.859, 7.68], [9.961, 6.296, 8.623], [0.982, 1.427, 1.193], [10.277, 9.025, 3.799], [2.18, 9.841, 2.653], [3.839, 10.055, 0.403], [6.837, 2.881, 7.16], [8.978, 8.484, 10.251], [5.815, 5.831, 3.816], [7.741, 8.319, 5.333], [6.653, 10.568, 6.399], [6.667, 2.972, 4.362], [5.071, 8.436, 2.791], [4.582, 5.765, 0.883], [10.693, 6.948, 5.539], [9.761, 4.967, 0.523], [2.839, 3.67, 0.891], [5.858, 10.592, 9.043], [1.693, 5.871, 10.339], [0.708, 0.371, 8.675], [5.233, 7.987, 5.78], [4.374, 0.11, 4.424], [5.2, 5.966, 7.453], [0.858, 3.378, 9.355], [8.531, 2.19, 1.695], [4.294, 1.767, 6.66], [4.579, 4.061, 9.546], [8.779, 5.235, 3.582], [7.865, 5.666, 6.24]]}}, "structure_relaxed_by_dft": {"cubic_cell_side_angstrom": 10.677, "positions_angstrom": {"Ga": [[10.07, 5.044, 2.273], [8.317, 7.081, 9.147], [8.155, 9.397, 6.887], [3.607, 8.965, 1.902], [2.713, 3.429, 9.411], [2.573, 0.166, 4.085], [5.137, 0.27, 7.336], [10.089, 9.72, 9.334], [2.12, 7.638, 9.856], [2.274, 3.764, 6.138], [1.834, 2.758, 2.159], [4.088, 5.713, 4.365], [6.588, 6.968, 6.489], [6.936, 1.255, 2.184], [10.441, 10.379, 4.944], [0.107, 4.958, 9.62], [8.186, 4.15, 7.118], [1.312, 6.183, 4.362], [5.101, 9.217, 10.017], [0.003, 2.936, 4.737], [2.747, 5.696, 1.247], [7.111, 4.482, 3.514], [8.072, 9.068, 1.055], [9.968, 1.145, 2.018], [0.109, 7.307, 7.261], [7.202, 0.808, 9.891]], "In": [[2.308, 0.695, 7.249], [7.716, 1.545, 5.506], [4.965, 3.78, 7.367], [2.057, 0.356, 10.436], [0.511, 8.665, 1.927], [5.283, 6.148, 9.542], [3.597, 7.745, 7.007], [6.139, 6.794, 1.895], [9.064, 7.292, 4.168], [4.664, 2.2, 4.311], [6.012, 9.406, 4.425], [10.209, 2.02, 8.054], [5.078, 3.516, 0.796], [8.066, 3.863, 10.655]], "O": [[7.299, 5.609, 9.604], [0.986, 9.098, 10.391], [2.874, 4.304, 7.726], [7.942, 7.768, 2.361], [1.134, 2.262, 6.39], [1.541, 10.331, 5.513], [3.677, 9.83, 7.467], [5.235, 2.037, 2.22], [9.693, 10.106, 1.354], [9.234, 0.211, 6.244], [10.315, 1.267, 3.887], [0.956, 4.508, 5.14], [2.495, 7.621, 1.2], [1.755, 7.565, 7.991], [3.986, 4.03, 5.26], [3.972, 7.818, 9.305], [6.834, 4.603, 1.638], [7.232, 8.04, 7.953], [0.273, 3.528, 2.819], [2.563, 2.028, 3.698], [9.058, 3.652, 8.708], [7.27, 0.311, 3.735], [6.608, 2.462, 10.328], [9.264, 2.982, 6.001], [6.275, 7.989, 0.081], [2.85, 6.742, 5.277], [6.963, 10.561, 0.852], [8.845, 0.53, 9.124], [0.275, 6.628, 2.768], [3.093, 1.605, 9.163], [2.715, 5.405, 3.082], [9.805, 8.82, 7.687], [9.944, 6.228, 8.543], [0.975, 1.411, 1.197], [10.218, 9.027, 3.78], [2.15, 9.82, 2.642], [3.838, 10.048, 0.415], [6.812, 2.884, 7.141], [8.999, 8.397, 10.251], [5.834, 5.826, 3.842], [7.741, 8.326, 5.353], [6.647, 10.557, 6.382], [6.664, 2.942, 4.335], [5.049, 8.392, 2.796], [4.581, 5.752, 0.877], [0.003, 6.955, 5.505], [9.739, 4.978, 0.499], [2.836, 3.65, 0.881], [5.852, 10.57, 9.013], [1.697, 5.828, 10.298], [0.712, 0.36, 8.665], [5.212, 7.975, 5.735], [4.379, 0.105, 4.397], [5.181, 5.967, 7.421], [0.848, 3.314, 9.331], [8.5, 2.21, 1.668], [4.267, 1.775, 6.623], [4.567, 4.065, 9.51], [8.789, 5.217, 3.587], [7.851, 5.667, 6.215]]}}, "run_times": ["r²SCAN response to a field in our DFT code, 4 runs (100 atoms): 25 to 39 s each on one H100."]}